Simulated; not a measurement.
{"formula": "Y6InSe3S2", "space_group": "C2/m", "property": "orbital make-up of the electronic states", "method": {"name": "r²SCAN, with Löwdin's projections of the states", "program": "our DFT code", "known_error": "In our tests on 61 crystals, our DFT code and VASP agreed within 0.05 eV on a centre and 1 point on a share nine times in ten, but another choice of orbitals often changes a share by 10 to 60% of itself, and typically moves a centre by 0.1 eV, or by 0.3 for an early metal's d and 0.7 for a metal's p."}, "notes": ["Our DFT code projects the states on free atoms' orbitals, made orthogonal by Löwdin's method, and our own script averages over energy, so counts and shares are approximate.", "A shell's centre is the mean energy of the middle 80% of its filled states, over all its element's atoms, and its marks are the means around their 10% and 90% points. Its count includes its share of the bonds, so a formally empty shell has one too.", "Energies are from the Fermi level, and states are counted down to −17 eV. A shell may have gaps between its marks, so its centre is a mean and needn't be a level. Weight in a distant band can pull a mark far out, and the centre too.", "Densities of states are of both spins, and are converged to about 5%, except beside narrow peaks and in dips. Those at the Fermi level are averaged over about 0.1 eV, so beside a steep edge they take in its tail.", "The rest of the states lies in shells that aren't named, such as most elements' outer s, or in no orbital, as between the atoms. Most metals' empty p shells aren't projected on, so their neighbours' counts and shares take in part of that weight.", "The d shell of Y is wide enough to take in part of the neighbours' states, so its weight in the filled states and at the Fermi level can be too high.", "These states are calculated without spin–orbit coupling, which would split In 5p and Se 4p."], "structure": {"cell": {"a": 17.891, "b": 4.007, "c": 8.304, "beta": 104.03}, "sites": [["Y", "4i", 0.1691, 0, 0.1002], ["Y", "4i", 0.1722, 0, 0.572], ["Y", "4i", 0.4953, 0, 0.7391], ["In", "2a", 0, 0, 0], ["Se", "2c", 0, 0, 0.5], ["Se", "4i", 0.3335, 0, 0.1699], ["S", "4i", 0.331, 0, 0.6625]], "relaxed_in": "r²SCAN", "starting_structure": "a calculated one from the Alexandria database"}, "values": {"filled_shells": {"Y 4d": {"electrons_per_atom": 2.1, "centre_eV": null, "lower_mark_eV": null, "upper_mark_eV": -0.4}, "In 5s": {"electrons_per_atom": 1.2, "centre_eV": -5.72, "lower_mark_eV": -6.9, "upper_mark_eV": -4.5}, "In 5p": {"electrons_per_atom": 2.5, "centre_eV": -1.4, "lower_mark_eV": -4.1, "upper_mark_eV": -0.5}, "Se 4p": {"electrons_per_atom": 4.6, "centre_eV": -4.87, "lower_mark_eV": -6.1, "upper_mark_eV": -4.0}, "S 3p": {"electrons_per_atom": 4.6, "centre_eV": -5.49, "lower_mark_eV": -6.4, "upper_mark_eV": -4.6}}, "states_at_the_fermi_level_per_eV_per_atom": 0.44, "mean_states_per_eV_per_atom_in_ranges_from_the_fermi_level": {"−1.5 to 0 eV": 0.39, "−0.3 to 0 eV": 0.38, "0 to 0.3 eV": 0.4, "0 to 1.5 eV": 0.57}, "shares_at_the_fermi_level_percent": {"Y 4d": 79, "In 5p": 7, "Se 4p": 5, "S 3p": 2, "the rest": 7}, "states_at_the_fermi_level_per_eV_per_atom_of_its_element": {"Y 4d": 0.69, "In 5s": 0.006, "In 5p": 0.39, "Se 4p": 0.088, "S 3p": 0.059}}, "ground_state": {"method": "r²SCAN", "program": "our DFT code", "energy_above_hull_meV_per_atom": 48, "magnetic_order": "none"}, "notes_on_the_results": {"notes": ["Part of Y 4d lies far down, among the s bands, which pull its lower mark down to −10.0 eV, and can pull its centre too, which comes out at −3.43 eV, so neither is given as a value.", "Within 1.5 eV of the Fermi level the density of states, per eV and atom and averaged over about 0.1 eV, is highest (0.84) at the upper end of that range. Within 1.5 eV of the Fermi level it is lowest (0.25) at −0.65 eV."]}, "run_times": {"this_property": ["Our DFT code, r²SCAN single point with density of states (12 atoms, 405 k-points, 2,312-point k-mesh for the density of states): 2.3 min on 16 vCPUs (Intel Xeon)."]}}